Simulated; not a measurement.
{"formula": "Sr4ZnFe3O12", "space_group": "Im-3m", "property": "plasma frequency and Fermi velocity", "method": {"name": "r²SCAN+U (U = 2.5 eV on Fe)", "program": "The DFT code and BoltzTraP2 26.3.1", "known_error": "In our tests on 28 metals, its plasma frequencies missed the measured ones by 13% in the median and were mostly too high, most of all in the magnets Fe and FeSn, at 1.7 and 2.6 times the measured."}, "notes": ["BoltzTraP2 interpolated the bands from 47 irreducible k-points. The sums over the Fermi surface are at 300 K, without spin–orbit coupling. The plasma frequency is Drude's, unscreened. All electrons are taken to have one mean free path λ, which isn't calculated. Correlations that make electrons heavier are left out.", "These figures depend on the U, and this method can leave a real Mott insulator metallic.", "These are the figures of the magnetic order that is given, and can change much with that order.", "The remaining notes are on the crystal's structure and ground state.", "r²SCAN+U can choose the wrong magnetic order, or give one to a crystal that really has none."], "caution": "The crystal's structure or ground state is in some doubt; see the notes after the results.", "values": {"plasma_frequency_eV": 2.73, "rms_fermi_velocity_1e5_m_per_s": 3.42, "resistivity_times_mean_free_path_1e-16_ohm_m2": 27.4, "spin_polarisation_of_current_percent": 58}, "structure": {"cell": {"a": 7.712}, "sites": [["Sr", "8c", 0.25, 0.25, 0.25], ["Zn", "2a", 0, 0, 0], ["Fe", "6b", 0, 0.5, 0.5], ["O", "12d", 0.25, 0, 0.5], ["O", "12e", 0.2631, 0, 0]], "relaxed_in": "r²SCAN+U (U = 2.5 eV on Fe)", "starting_structure": "a calculated one from the Alexandria database"}, "ground_state": {"method": "r²SCAN+U", "program": "dft", "energy_above_hull_meV_per_atom": 31, "magnetic_order": "ferromagnetic"}, "notes_on_the_results": {"notes": ["The mean plasma frequency is 2.43 eV for the majority spin and 1.25 eV for the minority spin, which add in squares. In these sums the two spins have 0.08 and 0.20 states per eV and atom, with root-mean-square velocities of 5.86 and 1.83 × 10⁵ m/s. With one relaxation time, the current's spin polarisation is 58%, in favour of the majority spin.", "The remaining notes are on the crystal's structure and ground state.", "The crystal comes out as a metal with its U, which suits insulators: a U favours moments, and an order of charges or orbitals that would open a gap can be missed."]}, "run_times": {"this_property": ["r²SCAN+U single point with band energies, 3 runs (20 atoms, 8×8×8 k-mesh, spin-polarised): from 17 s (bands at 20 k-points) to 46 s (bands at 320 k-points) on 16 vCPUs (AMD EPYC), summing to 80 s.", "BoltzTraP2, band interpolation and Boltzmann transport, 2 runs (20 atoms, 12 bands): 6 s (20 irreducible k-points) and 6 s (47 irreducible k-points) on 4 vCPUs (AMD EPYC).", "Together these used 22 vCPU-minutes."]}}